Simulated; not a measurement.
{"formula": "La2MgPtO6", "space_group": "P2_1/c", "property": "Seebeck coefficient against doping and temperature", "of": {"carriers": "holes"}, "method": {"name": "Boltzmann equation at a constant relaxation time, on HSE06's bands with spin–orbit coupling, as our own script fitted them to its levels and r²SCAN's", "program": "The DFT code and BoltzTraP2 26.3.1"}, "notes": ["BoltzTraP2 interpolated the bands from 126 k-points that symmetry leaves distinct, and misses further points near the edges by about 1 meV.", "Each mass is that of one parabolic band with as many holes and the same conductivity or Seebeck coefficient.", "The values without an axis are for grains of all orientations side by side. In so low a symmetry the axes are the conductivity's principal ones, which are found anew at each doping and temperature.", "While one sign of carrier conducts, the coefficient depends on how the relaxation time changes with energy, and not on its length. The second set of values has scattering in proportion to the density of states, which in doped crystals missed measurements by more, nearly always falling short, and sometimes had the wrong sign.", "The highest power factor is sought among the dopings of 10¹⁷ to 10²¹ per cm³ that give the coefficient the carriers' own sign, and leave the Fermi level within 0.5 eV of the gap.", "Doping only moves the Fermi level in the static crystal's bands, which is crude at 10²¹ per cm³. Phonon drag and polarons are left out, and whether the crystal can be so doped or so heated isn't calculated.", "The remaining notes are on the crystal's structure and ground state.", "In our tests on compounds of Rh, Ir, Pd, Pt or Au with oxygen or a halogen, the gap in r²SCAN was typically 30 to 50% narrower than HSE06's, which may itself be too wide."], "caution": "Some of these results are doubtful; see the notes after them.", "structure": {"cell": {"a": 5.589, "b": 5.642, "c": 9.692, "beta": 125.23}, "sites": [["La", "4e", 0.2589, 0.0414, 0.7498], ["Mg", "2a", 0, 0, 0], ["Pt", "2d", 0.5, 0, 0.5], ["O", "4e", 0.1695, 0.0187, 0.2519], ["O", "4e", 0.2567, 0.7087, 0.0443], ["O", "4e", 0.3372, 0.2129, 0.0446]], "relaxed_in": "r²SCAN", "starting_structure": "a calculated one from the Open Quantum Materials Database"}, "values": {"net_doping_per_cm3": [1e+18, 1e+19, 1e+20, 1e+21], "seebeck_coefficient_microvolt_per_K": {"300 K": [599, 402, 213, 73], "600 K": [705, 507, 312, 136], "900 K": [760, 562, 365, 175]}, "seebeck_coefficient_with_scattering_by_density_of_states_microvolt_per_K": {"300 K": [534, 337, 151, -2], "600 K": [633, 434, 239, 57], "900 K": [695, 497, 299, 109]}, "seebeck_coefficient_by_axis_microvolt_per_K": {"best conducting": {"300 K": [599, 402, 212, 82], "600 K": [716, 518, 322, 146], "900 K": [771, 572, 375, 185]}, "second": {"300 K": [606, 408, 220, 72], "600 K": [702, 504, 308, 131], "900 K": [756, 558, 361, 170]}, "third": {"300 K": [592, 395, 205, 62], "600 K": [695, 497, 302, 125], "900 K": [751, 553, 356, 166]}}, "conductivity_over_relaxation_time_1e18_per_ohm_m_s": {"300 K": [0.011, 0.11, 1.0, 6.9], "600 K": [0.0065, 0.065, 0.62, 4.7], "900 K": [0.004, 0.04, 0.39, 3.3]}, "conductivity_over_relaxation_time_by_axis_1e18_per_ohm_m_s": {"best conducting": {"300 K": [0.012, 0.11, 1.1, 7.8], "600 K": [0.0071, 0.071, 0.69, 5.4], "900 K": [0.0046, 0.046, 0.45, 3.9]}, "second": {"300 K": [0.011, 0.11, 1.0, 7.4], "600 K": [0.0069, 0.069, 0.66, 4.9], "900 K": [0.0042, 0.042, 0.41, 3.4]}, "third": {"300 K": [0.0097, 0.096, 0.91, 5.5], "600 K": [0.0055, 0.055, 0.52, 3.7], "900 K": [0.0033, 0.032, 0.32, 2.5]}}, "fermi_level_below_the_valence_band_top_eV": {"300 K": [-0.12, -0.06, 0.01, 0.12], "600 K": [-0.31, -0.19, -0.07, 0.07], "900 K": [-0.53, -0.35, -0.17, 0.02]}, "conductivity_mass_in_electron_masses": {"300 K": [2.6, 2.6, 2.8, 4.1], "600 K": [4.3, 4.4, 4.5, 6.1], "900 K": [7.0, 7.0, 7.2, 8.7]}, "seebeck_mass_in_electron_masses": {"300 K": [2.3, 2.3, 2.3, 2.5], "600 K": [2.6, 2.6, 2.6, 2.6], "900 K": [2.6, 2.6, 2.6, 2.6]}, "highest_power_factor_over_relaxation_time_1e10_W_per_m_K2_s": {"300 K": 5.2, "600 K": 9.2, "900 K": 10}, "doping_at_that_power_factor_per_cm3": {"300 K": 3e+20, "600 K": 5e+20, "900 K": 8e+20}, "seebeck_coefficient_at_that_power_factor_microvolt_per_K": {"300 K": 147, "600 K": 178, "900 K": 190}, "gap_of_these_bands_eV": 3.82}, "ground_state": {"method": "r²SCAN", "program": "dft", "energy_above_hull_meV_per_atom": 0, "magnetic_order": "none"}, "notes_on_the_results": {"notes": ["The bands are r²SCAN's, corrected by a fit to HSE06's own levels at 38 k-points. Near the edges the fit misses a point that is left out of it by about 2 meV, on average.", "The bands have a gap of 3.82 eV, against a gap of 2.51 eV in r²SCAN with spin–orbit coupling. HSE06 places f bands only roughly, so these results would be unreliable if the narrow f bands of La lay near a band edge, which this calculation doesn't tell.", "Within 0.3 eV of their top, the valence bands have maxima at the zone-boundary point k = (0.5, 0.5, −0.5) (one valley), at Γ (one valley, 0.16 eV lower), at the zone-boundary point k = (0.5, 0.5, −0.5) (one valley, 0.18 eV lower) and at the zone-boundary point k = (0.5, 0, −1) (one valley, 0.20 eV lower). Here k is in the reciprocal axes of the conventional cell. Valleys with a barrier of under 15 meV between them count as one."], "on_the_method": {"known_error": "In our only tests with gaps over 1 eV in r²SCAN, on three oxides and TiCoSb, whose gaps reach 2.2 eV, it fell short of all 14 measured coefficients, typically by a third."}}, "run_times": {"this_property": ["r²SCAN+SOC single point with band energies, 4 runs (20 atoms, 36 k-points): from 14 s (bands at 8 k-points) to 35 s (bands at 55 k-points) on 16 vCPUs (AMD EPYC), summing to 1.8 min.", "Gaussian-process model of a hybrid's correction to the bands, 3 runs: 2 s each on 4 vCPUs (AMD EPYC), summing to 6 s.", "HSE06+SOC single point with band energies, 3 runs (20 atoms, 18 k-points, light settings): from 1.8 min (bands at 9 k-points) to 2.2 min (bands at 12 k-points) on 32 vCPUs (AMD EPYC), summing to 5.8 min.", "BoltzTraP2, band interpolation and Boltzmann transport (20 atoms, 10 bands, 126 irreducible k-points): 7 s on 4 vCPUs (AMD EPYC).", "BoltzTraP2, band interpolation and search for valleys (20 atoms, 10 bands, 126 irreducible k-points): 3 s on 4 vCPUs (AMD EPYC).", "Together these used 3.6 vCPU-hours."]}}